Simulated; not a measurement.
{"formula": "Mn2Mo3O8", "space_group": "P6_3mc", "property": "relaxed structure and ground state", "method": {"name": "PBEsol", "program": "dft", "in_general": "The crystal is relaxed with density functional theory in a plane-wave PAW code, using PBEsol, a GGA functional, with spin. DFT starts from a learned potential's guess (PET-MAD or PET-OMat) where that lies near the starting structure, and from the starting structure too where the guess goes far. A few collinear magnetic orders are tried wherever a moment survives, and the relaxation keeps the starting symmetry unless such an order lowers it. All this is at 0 K, for perfectly ordered crystals, without zero-point energy, spin–orbit coupling, a Hubbard U or long-range dispersion forces."}, "values": {"volume_Å3_per_atom": 11.13, "density_g_per_cm3": 6.04, "formation_energy_eV_per_atom": -1.829, "band_gap_eV": 0.48, "least_direct_gap_eV": 0.65, "magnetic_order": "ferrimagnetic", "net_spin_moment_μB_per_formula_unit": 0.0, "largest_atomic_spin_moment_μB": 3.82}, "structure": {"cell": {"a": 5.757, "c": 10.078}, "sites": [["Mn", "2b", "1/3", "2/3", 0], ["Mn", "2b", "1/3", "2/3", 0.4336], ["Mo", "6c", 0.1458, 0.8542, 0.7008], ["O", "2a", 0, 0, 0.0615], ["O", "2b", "1/3", "2/3", 0.803], ["O", "6c", 0.1646, 0.8354, 0.3188], ["O", "6c", 0.4886, 0.5114, 0.5877]], "relaxed_in": "PBEsol", "starting_structure": "a measured one from the Crystallography Open Database", "before_relaxation": {"space_group": "P6_3mc", "cell": {"a": 5.8, "c": 10.242}, "sites": [["Mn", "2b", "1/3", "2/3", 0], ["Mn", "2b", "1/3", "2/3", 0.4382], ["Mo", "6c", 0.1459, 0.8541, 0.702], ["O", "2a", 0, 0, 0.0642], ["O", "2b", "1/3", "2/3", 0.8036], ["O", "6c", 0.1646, 0.8354, 0.3166], ["O", "6c", 0.4874, 0.5126, 0.5918]]}}, "measured": ["Measured at an unlisted temperature: a = 5.800 Å and c = 10.242 Å (Abe et al., Journal of Solid State Chemistry, 2009; COD 1563739). The relaxed volume is 3.0% smaller. In the measured cell, the relaxed fractional coordinates put every atom within 0.04 Å of its measured place."], "notes_on_the_results": {"notes": ["Relaxed Mn₂Mo₃O₈: space group P6_3mc, 26 atoms in the primitive cell, 11.13 Å³ per atom, 6.04 g/cm³", "Neighbours: Mn1 has 4 O at 1.98 Å [MnO₄ tetrahedron, angles 102 to 116°]. Mn2 has 6 O (3 at 2.04 and 3 at 2.19 Å) [MnO₆ octahedron, angles 75 to 96°]. Mo has 6 O at 1.96 to 2.14 Å and 2 Mo at 2.52 Å [MoO₆ octahedron, angles 79 to 101°]. O1 has 3 Mo at 2.02 Å. O2 has 1 Mn at 1.98 Å and 3 Mo at 2.14 Å. O3 has 2 Mo at 1.96 Å and 1 Mn at 2.04 Å. O4 has 2 Mn at 1.98 and 2.19 Å and 2 Mo at 2.07 Å. The shortest Mn–Mo distance is 3.28 Å and Mn–Mn 3.39 Å.", "DFT ends in this structure both from the starting structure and from a learned potential's guess.", "Formation energy: −1.829 eV per atom, from α-Mn (space group I-43m, taken as ferrimagnetic, unlike the real metal), bcc Mo (space group Im-3m) and O₂ molecules.", "Magnetism: ferrimagnetic, with no net moment. Spins are opposed in all of the Mn1–Mn2 pairs at 3.39 Å and in all at 4.37 Å. The moments within atomic spheres, whose radii are about 0.4 of each atom's shortest bond and so grow with it, are Mn1 3.71, Mn2 −3.82, O2 0.04 μB.", "This is the lowest state found from ten collinear starts. On the structure relaxed from parallel spins, rougher runs with fewer k-points give the states these energies in meV per Mn, by the share of Mn1–Mn2 pairs that are opposed: this order (all at 3.40 Å and all at 4.36 Å), −44; all at 3.40 Å and none at 4.36 Å, −40; 2/3 at 3.40 Å and none at 4.36 Å, −37; 2/3 at 3.40 Å and all at 4.36 Å, −36; parallel, 0. With each relaxed and with the full k-points, this state lies 47 meV per Mn below parallel spins. The list leaves out further states, from −27 up.", "Band gap (PBEsol): 0.48 eV, from the top of the valence bands at M in the spin of the negative moments to the bottom of the conduction bands at M in the other. The least direct gap within one spin is 0.65 eV, at M."]}, "run_times": {"this_calculation": ["PBEsol single point, 14 runs (26 atoms, spin-polarised): from 13 s (75 k-points, light settings) to 67 s (192 k-points) on 4 vCPUs, summing to 6.5 min.", "PBEsol single point, 5 runs (spin-polarised): from 21 s to 33 s (both of those: 52 atoms, 54 k-points, light settings) on 16 vCPUs, summing to 2.3 min.", "PBEsol relaxation, 5 runs (26 atoms, spin-polarised): from 14 s (75 k-points, 2 steps) to 2.0 min (144 k-points, 14 steps) on 16 vCPUs (AMD EPYC), summing to 3.3 min.", "PBEsol single point with band energies, 2 runs (26 atoms, 196 k-points, spin-polarised): 12 s (bands at 5 k-points) and 31 s (bands at 65 k-points) on 16 vCPUs (AMD EPYC).", "Together these used 2.1 vCPU-hours."]}}